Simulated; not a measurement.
{"formula": "LiAc2BiO6", "space_group": "P2_1/c", "property": "refractive index and optical absorption", "method": {"name": "r²SCAN by independent particles, moved to HSE06's gap, without excitons, local fields, phonons or spin–orbit coupling", "program": "dft", "known_error": "In our tests on 54 crystals with direct gaps over 1.2 eV, it missed the refractive index measured below the gap by 3% on average, while Abbe numbers were about a quarter too high, and absorption near the edge was often only half the measured."}, "notes": ["If p, d or f levels of Bi form a band edge, spin–orbit coupling mixes them, which can brighten a weak or forbidden transition, though not one that parity forbids.", "The onsets share the error of HSE06's gap. In our tests on 150 semiconductors to which it gave 1 to 4 eV, HSE06 missed the measured gap by 0.3 eV on average, and was up to about 1 eV too narrow in ionic ones.", "The remaining notes are on the crystal's structure and ground state.", "The gap in r²SCAN is typically 20 to 30% too narrow, by our tests."], "values": {"refractive_index_at_long_wavelengths": 2.07, "electronic_permittivity": 4.27, "refractive_index_at_589_nm": 2.12, "refractive_index_at_589_nm_by_polarisation": {"at 17° from c": 2.11, "along b": 2.12, "at 18° from a": 2.14}, "birefringence_at_long_wavelengths": 0.023, "birefringence_at_589_nm": 0.025, "abbe_number": 25, "onset_of_direct_absorption_at_1_per_μm_eV": 3.89, "onset_above_band_gap_eV": 0.25, "onset_of_direct_absorption_at_10_per_μm_eV": 4.05, "direct_absorption_at_589_nm_per_μm": 0, "efficiency_of_an_ideal_solar_cell_0.5_μm_thick_by_direct_absorption_percent": 0.1}, "structure": {"cell": {"a": 5.843, "b": 5.945, "c": 10.095, "beta": 125.07}, "sites": [["Li", "2a", 0, 0, 0], ["Bi", "2d", 0.5, 0, 0.5], ["Ac", "4e", 0.2394, 0.0444, 0.749], ["O", "4e", 0.169, 0.2028, 0.4558], ["O", "4e", 0.2518, 0.7141, 0.453], ["O", "4e", 0.3392, 0.0258, 0.2537]], "relaxed_in": "r²SCAN", "starting_structure": "a calculated one from the Alexandria database"}, "ground_state": {"method": "r²SCAN", "program": "dft", "energy_above_hull_meV_per_atom": 0, "magnetic_order": "none"}, "notes_on_the_results": {"notes": ["Every transition is moved up by 0.86 eV, which makes the least direct gap 3.86 eV, as in HSE06. The band gap in HSE06 is 3.63 eV, and without phonons nothing is absorbed between the two.", "The transition across r²SCAN's least direct gap, at Γ, is forbidden or nearly so: its Kane energy 2|p|²/m is under 0.01 eV. The first transition at that point whose mean Kane energy is 1 eV or more lies 0.05 eV higher.", "The polarisations' onsets lie close together: their spread, from where one reaches 1 per μm to where all do, is 0.02 eV.", "Up to 11 eV, the mean ε₂, smoothed by 0.1 eV, has peaks of 2.5 at 4.9 eV and 7.6 at 8.3 eV."]}, "run_times": {"this_property": ["HSE06 single point with band energies (20 atoms, 36 k-points, bands at 9 k-points): 36 s on 32 vCPUs (Intel Xeon).", "r²SCAN single point with independent-particle optics, 2 runs (20 atoms, 60 k-points): 59 s (1 k-point for the optics, 80 empty bands) and 16 min (110 empty bands, k·p interpolation between the k-points) on 4 vCPUs (Intel Xeon).", "Together these used 87 vCPU-minutes."]}}